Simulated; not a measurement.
{"formula": "NaLaTeS", "space_group": "R-3m", "property": "orbital make-up of the electronic states", "method": {"name": "r²SCAN+rVV10, with Löwdin's projections of the states", "program": "our DFT code", "known_error": "In our tests on 61 crystals, our DFT code and VASP agreed within 0.05 eV on a centre and 1 point on a share nine times in ten, but another choice of orbitals often changes a share by 10 to 60% of itself, and typically moves a centre by 0.1 eV, or by 0.3 for an early metal's d and 0.7 for a metal's p."}, "notes": ["Our DFT code projects the states on free atoms' orbitals, made orthogonal by Löwdin's method, and our own script averages over energy, so counts and shares are approximate.", "A shell's centre is the mean energy of the middle 80% of its filled states, over all its element's atoms, and its marks are the means around their 10% and 90% points. Its count includes its share of the bonds, so a formally empty shell has one too.", "Energies are from the valence-band top, and states are counted down to −12 eV, or −17 for La 5d, Te 5s, Te 5p and S 3p. A shell may have gaps between its marks, so its centre is a mean and needn't be a level. Weight in a distant band can pull a mark far out, and the centre too.", "The shares of the highest filled and the lowest empty state are means over any states that are degenerate with them. Those within 0.3 eV can differ, since a flatter band nearby can outweigh that state.", "The rest of the states lies in shells that aren't named, such as most elements' outer s, or in no orbital, as between the atoms. Most metals' empty p shells aren't projected on, so their neighbours' counts and shares take in part of that weight.", "The d shell of La is wide enough to take in part of the neighbours' states, so its weight in the filled states can be too high.", "The f shell of La is empty in the free atom, so its count is mixed in from other states, and its weight in the filled states depends much on the projection.", "r²SCAN puts the empty f levels of La too low, so their share of the lowest empty states can be too high.", "These states are calculated without spin–orbit coupling, which would split Te 5p.", "The remaining notes are on the crystal's structure and ground state.", "The gap in r²SCAN+rVV10 is typically 20 to 30% too narrow, by our tests.", "With spin–orbit coupling a gap in r²SCAN+rVV10 is usually too narrow, so it needn't be nearer the real one than the gap without."], "structure": {"cell": {"a": 4.824, "c": 35.806}, "sites": [["Na", "6c", 0, 0, 0.1954], ["La", "6c", 0, 0, 0.383], ["Te", "6c", 0, 0, 0.1066], ["S", "6c", 0, 0, 0.3031]], "relaxed_in": "r²SCAN+rVV10", "starting_structure": "a calculated one from the Alexandria database"}, "values": {"filled_shells": {"La 5d": {"electrons_per_atom": 1.7, "centre_eV": null, "lower_mark_eV": null, "upper_mark_eV": -0.7}, "La 4f": {"electrons_per_atom": 0.2, "centre_eV": -1.16, "lower_mark_eV": -4.1, "upper_mark_eV": -0.3}, "Te 5s": {"electrons_per_atom": 1.8, "centre_eV": -9.52, "lower_mark_eV": -9.6, "upper_mark_eV": -9.4}, "Te 5p": {"electrons_per_atom": 5.0, "centre_eV": -1.01, "lower_mark_eV": -2.2, "upper_mark_eV": -0.3}, "S 3p": {"electrons_per_atom": 4.7, "centre_eV": -1.93, "lower_mark_eV": -2.9, "upper_mark_eV": -0.6}}, "shares_within_0.3_eV_of_the_valence_band_top_percent": {"Te 5p": 66, "S 3p": 25, "La 5d": 4, "La 4f": 3, "the rest": 2}, "shares_within_0.3_eV_of_the_conduction_band_bottom_percent": {"La 5d": 62, "La 4f": 25, "S 3p": 4, "Te 5p": 2, "the rest": 8}, "shares_of_the_highest_filled_state_percent": {"Te 5p": 58, "S 3p": 32, "La 5d": 4, "La 4f": 4, "the rest": 2}, "shares_of_the_lowest_empty_state_percent": {"La 5d": 71, "La 4f": 16, "S 3p": 3, "Te 5p": 3, "the rest": 6}}, "ground_state": {"method": "r²SCAN+rVV10", "program": "our DFT code", "energy_above_hull_meV_per_atom": 26, "magnetic_order": "none"}, "notes_on_the_results": {"notes": ["Part of La 5d lies far down, among the s bands, which pull its lower mark down to −10.3 eV, and can pull its centre too, which comes out at −2.74 eV, so neither is given as a value."]}, "run_times": {"this_property": ["Our DFT code, r²SCAN+rVV10 single point with density of states (8 atoms, 6×6×6 k-mesh, 14×14×14 k-mesh for the density of states): 45 s on 16 vCPUs (Intel Xeon)."]}}